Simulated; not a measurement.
{"formula": "Tl2Hg3S4", "space_group": "C2/c", "property": "band gap under pressure", "method": {"name": "r²SCAN+rVV10, from cells of slightly less and more volume with the shape and atoms relaxed, at 0 K", "program": "dft", "known_error": "In our tests of r²SCAN on nine mostly stiff crystals without moments, the gap's dE/d ln V was on average 1.0 eV from the measured one and its dE/dP 7 meV per GPa, though a soft crystal's error per GPa can be many times that."}, "notes": ["The slopes leave out spin–orbit coupling, which can change them.", "The remaining notes are on the crystal's structure and ground state.", "The gap in r²SCAN+rVV10 is typically 20 to 30% too narrow, by our tests."], "structure": {"cell": {"a": 11.538, "b": 6.734, "c": 12.999, "beta": 114.91}, "sites": [["Tl", "8f", 0.1744, 0.0786, 0.0499], ["Hg", "4e", 0, 0.125, 0.25], ["Hg", "8f", 0.059, 0.3869, 0.6527], ["S", "8f", 0.0888, 0.3516, 0.4265], ["S", "8f", 0.1804, 0.1117, 0.7556]], "relaxed_in": "r²SCAN+rVV10", "starting_structure": "a measured one from the Crystallography Open Database"}, "values": {"gap_slope_with_pressure_meV_per_GPa": -65.3, "gap_slope_with_log_volume_eV": 1.68, "least_direct_gap_slope_with_log_volume_eV": 1.83, "hydrostatic_bulk_modulus_GPa": 25.7}, "ground_state": {"method": "r²SCAN+rVV10", "program": "dft", "energy_above_hull_meV_per_atom": 0, "band_gap_eV": 1.77, "band_gap_with_spin_orbit_eV": 1.76, "magnetic_order": "none"}, "notes_on_the_results": {"notes": ["With 2% less and more volume (steps of 0.02 in ln V), and the shape and atoms relaxed, the pressure changes by +0.55 and −0.48 GPa, which is a bulk modulus of 25.7 GPa. Each 1% of volume changes a by 0.39%, b by 0.03% and c by 0.49%, and the angles too.", "The r²SCAN+rVV10 gap changes by −33 meV when squeezed and by +34 meV when stretched, so dE/d ln V is 1.68 eV and dE/dP is −65.3 meV per GPa.", "The least direct gap changes by −34 meV when squeezed and by +39 meV when stretched, so its dE/d ln V is 1.83 eV and its dE/dP is −71.2 meV per GPa."]}, "run_times": {"this_property": ["r²SCAN+rVV10 relaxation in a fixed cell, 7 runs (18 atoms, 96 k-points): from 19 s (3 steps) to 36 s (5 steps) on 16 vCPUs (AMD EPYC), summing to 3.1 min.", "r²SCAN+rVV10 single point with band energies, 3 runs (18 atoms, 24 k-points, bands at 33 k-points): 9 to 11 s each on 16 vCPUs (AMD EPYC), summing to 29 s.", "Together these used 58 vCPU-minutes."]}}